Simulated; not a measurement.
{"formula": "C12H12Cl2N4O4Pd", "space_group": "Cc", "property": "Bader charges", "method": {"name": "r²SCAN+rVV10, with Bader's analysis of the density", "program": "our DFT code", "known_error": "In our tests on over 100 crystals, our DFT code's and VASP's mean charges of an element differed by 0.01 e in the median, and by about 0.3 e at most, in perchlorates, where our DFT code's match a calculation with all the electrons."}, "notes": ["Sites are numbered by element in the order of the structure's list, and are given only where an element's atoms differ by 0.05 e or more.", "A Bader charge is not an oxidation state: in a salt it's usually smaller, and in an alloy it also counts how the atoms share the space.", "Our own script averages the atoms' charges, and gives any maximum of the density on a bond between two like atoms of a non-metal or metalloid to those atoms.", "The remaining notes are on the crystal's structure and ground state.", "In a crystal of molecules, the gap in r²SCAN+rVV10 was typically 35 to 45% narrower than by G₀W₀ in our tests."], "structure": {"cell": {"a": 5.486, "b": 25.628, "c": 10.981, "beta": 100.97}, "sites": [["Pd", "4a", -0.0016, 0.0617, 0.0014], ["C", "4a", 0.0192, 0.1975, 0.9406], ["C", "4a", 0.0446, 0.0784, 0.534], ["C", "4a", 0.0346, 0.1248, 0.4695], ["C", "4a", 0.0838, 0.2438, 0.0028], ["C", "4a", 0.1815, 0.3141, 0.553], ["C", "4a", 0.2076, 0.1338, 0.3946], ["C", "4a", 0.2286, 0.042, 0.5242], ["C", "4a", 0.2413, 0.2672, 0.613], ["C", "4a", 0.3221, 0.3318, 0.468], ["C", "4a", 0.3907, 0.0977, 0.3825], ["C", "4a", 0.4017, 0.0515, 0.4485], ["C", "4a", 0.4451, 0.2394, 0.589], ["O", "4a", 0.0517, 0.2164, 0.3497], ["O", "4a", 0.2189, 0.3281, 0.1519], ["O", "4a", 0.3424, 0.1894, 0.2566], ["O", "4a", 0.3852, 0.1761, 0.7291], ["N", "4a", 0.0197, 0.3072, 0.1608], ["N", "4a", 0.1989, 0.183, 0.3287], ["N", "4a", 0.237, 0.0055, 0.0919], ["N", "4a", 0.2677, 0.3812, 0.4099], ["H", "4a", 0.0436, 0.4772, 0.9419], ["H", "4a", 0.0283, 0.3371, 0.5728], ["H", "4a", 0.1232, 0.1835, 0.8726], ["H", "4a", 0.0869, 0.3923, 0.4068], ["H", "4a", 0.1359, 0.2527, 0.6796], ["H", "4a", 0.185, -0.0006, 0.1755], ["H", "4a", 0.2407, 0.2661, 0.9854], ["H", "4a", 0.2967, 0.3799, 0.3207], ["H", "4a", 0.4117, 0.0219, 0.1071], ["H", "4a", 0.4128, 0.4294, 0.0936], ["H", "4a", 0.3963, 0.3462, 0.9779], ["H", "4a", 0.5223, 0.106, 0.3231], ["Cl", "4a", 0.2206, 0.0664, 0.8441], ["Cl", "4a", 0.2814, 0.4428, 0.6623]], "relaxed_in": "r²SCAN+rVV10", "starting_structure": "a measured one from the Crystallography Open Database"}, "values": {"mean_charges_e": {"Pd": 0.69, "C": 0.11, "O": -0.5, "N": -0.4, "H": 0.23, "Cl": -0.57}, "charges_of_unlike_sites_e": {"C1": 0.01, "C2": 0.02, "C3": 0.03, "C4": 0.02, "C5": 0.02, "C6": 0.24, "C7": 0.34, "C8": 0.04, "C9": 0.33, "C10": 0.01, "C11": 0.01, "C12": 0.25, "N1": 0.34, "N2": 0.35, "N3": -1.14, "N4": -1.13, "H1": 0.09, "H2": 0.1, "H3": 0.11, "H4": 0.47, "H5": 0.14, "H6": 0.46, "H7": 0.12, "H8": 0.46, "H9": 0.47, "H10": 0.09, "H11": 0.12, "H12": 0.12}, "mean_basin_volumes_Å3": {"Pd": 22.0, "C": 10.3, "O": 16.1, "N": 9.5, "H": 5.0, "Cl": 32.0}}, "ground_state": {"method": "r²SCAN+rVV10", "program": "our DFT code", "energy_above_hull_meV_per_atom": 378, "magnetic_order": "none"}, "notes_on_the_results": {"notes": ["The remaining notes are on the crystal's structure and ground state.", "Its volume ends 6% smaller than in the measured structure from which it began. The calculation leaves out thermal and zero-point expansion."]}, "run_times": {"this_property": ["Our DFT code, r²SCAN+rVV10 single point with Bader charges (70 atoms, 60 k-points): 54 s on 16 vCPUs (AMD EPYC)."]}}